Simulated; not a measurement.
{"formula": "MgCdSe2", "space_group": "P-4m2", "property": "point defect", "of": {"defect": "Li on Mg's site"}, "method": {"name": "r²SCAN+rVV10 supercell at one k-point, searched from several starting structures in PBEsol, corrected for its size, and set against HSE06's band edges", "program": "VASP 6.6.1, with our DFT code for the band edges and the permittivity, and pydefect 0.10.1 for the correction", "known_error": "Twenty-four acceptors' levels were 0.26 eV from measured ones on average, and mostly too deep, and localised holes were up to 0.8 eV too deep; formation energies were 0.5 eV off for Schottky and Frenkel pairs, nearly all in halides, and a like calculation of neutral oxygen vacancies was 0.8 eV off."}, "notes": ["Charges from +1 to −1 were calculated, in a supercell of 48 atoms whose images lie 11.3 Å apart. There, at one k-point, VASP relaxed eight defect structures with PBEsol, and then, with r²SCAN+rVV10, the best at each charge that the defect held. A relaxation stops, often at its first step in the second functional, once it is predicted to gain under 4 meV more in the first or 8 meV in the second, and that gain is counted. One that runs out of steps may have up to 50 meV left. The size correction (after Kumagai and Oba) uses a static permittivity of 7.9 to 8.1 by axis.", "The remaining notes are on the crystal's structure and ground state.", "The gap in r²SCAN+rVV10 is typically 20 to 30% too narrow, by our tests."], "caution": "Some of these results are doubtful; see the notes after them.", "structure": {"cell": {"a": 4.259, "c": 5.991}, "sites": [["Mg", "1a", 0, 0, 0], ["Cd", "1c", 0.5, 0.5, 0.5], ["Se", "2g", 0, 0.5, 0.2388]], "relaxed_in": "r²SCAN+rVV10", "starting_structure": "a calculated one, made by putting other elements into a structure from the Materials Project or the Crystallography Open Database and relaxing it with the learned potential PET-OMat"}, "values": {"host_band_gap_eV": 2.49, "stable_charges": [0, -1], "further_charges_may_be_stable": true, "transition_levels": [{"charges": "0/-1", "above_valence_band_eV": 0.62, "below_conduction_band_eV": 1.87, "kind": "hole localised at the defect"}], "formation_energy_with_fermi_level_at_valence_band_top_eV": {"+1": 1.11, "0": 1.0, "-1": 1.63}, "formation_energy_with_fermi_level_in_mid_gap_eV": 0.38, "growth_for_these_energies": {"favours_the_defect": "most", "chemical_potentials_from_elements_at_0_K_eV": {"Li": -2.1, "Mg": -2.88}, "in_equilibrium_with": ["the phases into which the crystal would decompose, in its place", "solid CdSe from the Materials Project", "solid Li₂Se from the Materials Project", "solid MgSe₂ from the Materials Project"]}, "unpaired_electrons": {"0": 1, "-1": 0}, "capture_of_a_carrier": {"charge_before": 0, "captures": "electron", "zero_phonon_line_eV": 1.87, "relaxation_energy_eV": 0.47, "mean_phonon_energy_meV": 25, "huang_rhys_factor": 19.1, "classical_barrier_to_nonradiative_capture_eV": 1.03, "emission_peak_if_radiative_eV": 1.4, "emission_width_at_300_K_eV": 0.38}}, "ground_state": {"method": "r²SCAN+rVV10", "program": "our DFT code", "energy_above_hull_meV_per_atom": 14, "magnetic_order": "none"}, "notes_on_the_results": {"notes": ["Aligned by the mean electrostatic potential, HSE06's valence-band top lies 0.30 eV below r²SCAN+rVV10's, and its conduction-band bottom 0.17 eV above r²SCAN+rVV10's, whose gap is 2.02 eV with the supercell's settings. Unless it is said below, a deep level stays put while those edges move, so its depth changes by that edge's shift.", "At the level (0/−1) the hole is localised on a single Se (one with 2 Cd, 1 Li and 1 Mg neighbours). Its energy is taken from the orbital that it empties, in the distorted cell with that orbital filled, since r²SCAN would spread it out, and moves with the valence-band top from r²SCAN to HSE06. It isn't known whether the defect can turn positive, since no starting structure put a second hole into the first one's distortion.", "At a charge of −1, it has 4 Se at 2.51 Å, where Mg had 4 Se at 2.57 Å. At a charge of 0 the defect has the localised hole. 56% of its orbital is on one Se, with 6% on another Se nearby. The first Se's bond to Li, of 2.51 Å, lengthens by 0.45 Å, its bond to Mg, of 2.53 Å, lengthens by 0.08 Å, and its 2 bonds to Cd, of 2.61 Å, lengthen by 0.07 Å. The Se moves 0.34 Å relative to those neighbours.", "At a charge of +1 it or the atoms near it can rearrange, but the best such structure that was found misses being stable by 0.11 eV where it comes nearest: it has 4 Se at 2.38 to 2.53 Å, where Mg had 4 Se at 2.57 Å, and lies 0.5 Å off the site, and 2 Se atoms have moved 0.9 Å off their sites.", "These energies put the crystal 14 meV per atom above its competing phases, which is within the functional's error, so the chemical potentials are those at which those phases coexist.", "At a charge of 0 the defect can capture an electron from the conduction-band bottom, which frees 1.87 eV. The atoms then move, by 4.3 amu^½ Å in mass-weighted distance, and give 0.47 eV to phonons, so the emission peaks at 1.40 eV. Of that relaxation, 0.12 eV is the correction for the cell's size, mostly for the ions' polarisation beyond it. The motion and its forces are only those within the cell. By the forces that set off that motion, the phonons' mean energy is 25 meV, and so the Huang–Rhys factor is 19. That makes the band 0.25 eV wide at half its height in the cold, and 0.38 eV at 300 K. The two states' parabolas cross 1.0 eV up, which is the classical barrier to capture without light. Any error in HSE06's gap passes into these energies. Stiff modes rule the phonons' mean energy, so the Huang–Rhys factor is a lower bound. In our tests in GaN, this method's emission peaks were 0.15 to 0.9 eV too low.", "With the Fermi level less than 0.87 eV below the conduction-band bottom its energy is below zero, so it would form until it had pushed the Fermi level back.", "Only the nearest neighbours are listed, so longer bonds may be left out. HSE06 often makes so wide a gap too narrow, by a few tenths of an eV or, in the widest, by over 2 eV, so levels may lie further from one edge or both than is given, and one just inside the true gap may be missed. The edges' error also passes into the formation energies of charged states, and of those with a shallow or localised carrier."]}, "run_times": {"this_property": ["Our DFT code, r²SCAN single point, 2 runs (4 atoms): 3 s (96 k-points) and 7 s (360 k-points) on 4 vCPUs (Intel Xeon).", "Our DFT code, r²SCAN single point with band energies, 3 runs (4 atoms): from 4 s (96 k-points, bands at 3 k-points) to 7 s (96 k-points, bands at 78 k-points) on 4 vCPUs (Intel Xeon), summing to 16 s.", "Our DFT code, HSE06 single point (4 atoms, 108 k-points): 14 s on 16 vCPUs (Intel Xeon).", "Our DFT code, r²SCAN DFPT Γ-point phonons, permittivity and Born charges with their ground state (4 atoms, 150 k-points, 600-point k-mesh for the field's response in a reduced basis): 3.1 min on 4 vCPUs (Intel Xeon).", "pydefect, finite-size charge corrections, 11 runs: 2 to 8 s each on 4 vCPUs, summing to 30 s.", "Its runs, timed or not, include those on the perfect crystal, and any on an element, but not those behind its hull of competing phases."]}}